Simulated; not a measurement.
{"formula": "Ba5Si8O21", "space_group": "C2/c", "property": "Seebeck coefficient against doping and temperature", "of": {"carriers": "electrons"}, "method": {"name": "Boltzmann equation at a constant relaxation time, on r²SCAN's bands with spin–orbit coupling", "program": "The DFT code and BoltzTraP2 26.3.1", "known_error": "In our only tests with gaps over 1 eV in r²SCAN, on three oxides and TiCoSb, whose gaps reach 2.2 eV, it fell short of all 14 measured coefficients, typically by a third. Our checks add no k-points between the lines that a note describes, so a value can occasionally be off by several times what they show, above all where many bands cross near an edge, as in a supercell."}, "notes": ["Each mass is that of one parabolic band with as many electrons and the same conductivity or Seebeck coefficient.", "The values without an axis are for grains of all orientations side by side. In so low a symmetry the axes are the conductivity's principal ones, which are found anew at each doping and temperature.", "While one sign of carrier conducts, the coefficient depends on how the relaxation time changes with energy, and not on its length. The second set of values has scattering in proportion to the density of states, which in doped crystals missed measurements by more, nearly always falling short, and sometimes had the wrong sign.", "The highest power factor is sought among the dopings of 10¹⁷ to 10²¹ per cm³ that give the coefficient the carriers' own sign, and leave the Fermi level within 0.5 eV of the gap.", "Doping only moves the Fermi level in the static crystal's bands, which is crude at 10²¹ per cm³. Phonon drag and polarons are left out, and whether the crystal can be so doped or so heated isn't calculated.", "The remaining notes are on the crystal's structure and ground state.", "The gap in r²SCAN is typically 20 to 30% too narrow, by our tests."], "caution": "Some of these results are doubtful; see the notes after them.", "values": {"net_doping_per_cm3": [1e+18, 1e+19, 1e+20, 1e+21], "seebeck_coefficient_microvolt_per_K": {"300 K": [-398, -207, -65, null], "600 K": [-485, -290, -114, null], "900 K": [-535, -338, -152, null]}, "seebeck_coefficient_with_scattering_by_density_of_states_microvolt_per_K": {"300 K": [-353, -167, -42, null], "600 K": [-440, -246, -81, null], "900 K": [-488, -292, -112, null]}, "seebeck_coefficient_by_axis_microvolt_per_K": {"best conducting": {"300 K": [-398, -208, -68, null], "600 K": [-489, -294, -119, null], "900 K": [-537, -340, -152, null]}, "second": {"300 K": [-397, -206, -60, null], "600 K": [-480, -284, -120, null], "900 K": [-541, -344, -162, null]}, "third": {"300 K": [-397, -207, -65, null], "600 K": [-487, -292, -103, null], "900 K": [-526, -329, -142, null]}}, "conductivity_over_relaxation_time_1e18_per_ohm_m_s": {"300 K": [0.059, 0.58, 5.6, null], "600 K": [0.057, 0.57, 5.4, null], "900 K": [0.054, 0.54, 5.2, null]}, "conductivity_over_relaxation_time_by_axis_1e18_per_ohm_m_s": {"best conducting": {"300 K": [0.064, 0.63, 6.3, null], "600 K": [0.063, 0.63, 6.2, null], "900 K": [0.061, 0.61, 5.9, null]}, "second": {"300 K": [0.057, 0.57, 5.4, null], "600 K": [0.055, 0.54, 5.1, null], "900 K": [0.052, 0.52, 5.0, null]}, "third": {"300 K": [0.055, 0.55, 5.2, null], "600 K": [0.053, 0.53, 4.9, null], "900 K": [0.05, 0.5, 4.6, null]}}, "fermi_level_above_the_conduction_band_bottom_eV": {"300 K": [-0.05, 0.02, 0.16, null], "600 K": [-0.16, -0.04, 0.14, null], "900 K": [-0.29, -0.11, 0.12, null]}, "conductivity_mass_in_electron_masses": {"300 K": [0.48, 0.48, 0.5, null], "600 K": [0.5, 0.5, 0.52, null], "900 K": [0.52, 0.52, 0.55, null]}, "seebeck_mass_in_electron_masses": {"300 K": [0.47, 0.47, 0.48, null], "600 K": [0.47, 0.47, 0.46, null], "900 K": [0.46, 0.46, 0.45, null]}, "highest_power_factor_over_relaxation_time_1e10_W_per_m_K2_s": {"300 K": 2.9, "600 K": 7.4, "900 K": 12}, "doping_at_that_power_factor_per_cm3": {"300 K": 3e+19, "600 K": 6e+19, "900 K": 1e+20}, "seebeck_coefficient_at_that_power_factor_microvolt_per_K": {"300 K": -130, "600 K": -146, "900 K": -155}, "gap_of_these_bands_eV": 5.22}, "structure": {"cell": {"a": 32.902, "b": 4.706, "c": 13.919, "beta": 98.02}, "sites": [["Ba", "4a", 0, 0, 0], ["Ba", "8f", 0.1119, 0.4835, 0.4445], ["Ba", "8f", 0.2181, 0.02, 0.8836], ["Si", "8f", 0.0494, 0.0774, 0.777], ["Si", "8f", 0.0714, 0.4271, 0.1608], ["Si", "8f", 0.1651, 0.4393, 0.209], ["Si", "8f", 0.193, 0.0592, 0.6012], ["O", "4e", 0, 0.9452, 0.25], ["O", "8f", 0.0435, 0.5032, 0.0624], ["O", "8f", 0.0627, 0.4083, 0.7598], ["O", "8f", 0.0649, 0.0086, 0.3859], ["O", "8f", 0.0676, 0.0921, 0.1896], ["O", "8f", 0.1194, 0.4802, 0.1466], ["O", "8f", 0.1599, -0.0234, 0.0062], ["O", "8f", 0.1677, 0.5139, 0.3204], ["O", "8f", 0.18, 0.1109, 0.1971], ["O", "8f", 0.1957, 0.3882, 0.6458], ["O", "8f", 0.2388, -0.0089, 0.581]], "relaxed_in": "r²SCAN", "starting_structure": "a measured one from the Crystallography Open Database"}, "ground_state": {"method": "r²SCAN", "program": "dft", "energy_above_hull_meV_per_atom": 4, "magnetic_order": "none"}, "notes_on_the_results": {"notes": ["The bands have a gap of 5.22 eV, against a gap of 5.22 eV without spin–orbit coupling.", "The sums count the calculated bands' states within 1.2 eV of the band edges, with BoltzTraP2's limit on the Fermi function's argument (fd._FD_XMAX) set to 60. For the second set, our script finds the mean squared velocity at each energy in bins of 0.005 meV, on up to eight randomly shifted k-meshes.", "BoltzTraP2 interpolated the bands from 329 k-points that symmetry leaves distinct, and misses further points near the edges by about 1 meV. The crystal's lattice planes lie up to 16.3 Å apart, so each k-point near a band edge was put on a line of 16 across the zone, at right angles to those planes. As a check, the sums were repeated with lines of half as many, and with a Fourier series that is smoother from one line to the next, each time with other random shifts. That changes the given tables of Seebeck coefficients and conductivities by 2% or less, with a coefficient's size taken as at least 86 μV/K and at most 500.", "A null Seebeck coefficient at one doping is where the Fermi level would lie over 0.5 eV beyond the gap, which wasn't calculated."]}, "run_times": {"this_property": ["r²SCAN+SOC single point with band energies, 3 runs (68 atoms, 10 k-points): from 63 s (bands at 14 k-points) to 4.2 min (bands at 49 k-points) on 16 vCPUs, summing to 8.9 min.", "r²SCAN+SOC single point with band energies, 3 runs (68 atoms, 10 k-points): from 5.8 min (bands at 82 k-points) to 9.9 min (bands at 81 k-points) on 16 vCPUs (Intel Xeon), summing to 23 min.", "BoltzTraP2, band interpolation and Boltzmann transport, 3 runs (68 atoms, 45 bands): from 25 s (169 irreducible k-points) to 34 s (329 irreducible k-points) on 4 vCPUs (Intel Xeon), summing to 91 s.", "Together these used 8.7 vCPU-hours."]}}